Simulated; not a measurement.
{"material": "amorphous P₁₅Te₅₀S₃₅", "nominal_atomic_percent": {"P": 15.0, "S": 35.0, "Te": 50.0}, "how_its_cells_were_made": "A learned potential (a NEP) cooled 6 melts of about 100 atoms (starting temperature 1200 K) at 0.7 K/ps, under 0.3 GPa, and another, PET-MAD, annealed them. VASP, in r²SCAN+rVV10 without spin, then relaxed each glass's atoms and volume at 0 K. The melts were cooled under a load, which was chosen to bring six trial glasses near their measured densities. So fast a quench leaves more disorder than a real glass has, and the composition may really crystallise or unmix.", "cell": "Number 5 of 6. One cell's values scatter about the glass's.", "atoms_in_the_cell": {"P": 14, "S": 34, "Te": 48}, "structure": {"method": "A learned potential's quench, last relaxed in r²SCAN+rVV10 by our DFT code.", "cubic_cell_side_angstrom": 14.545, "positions_angstrom": {"P": [[10.34, 11.68, 12.51], [9.74, 13.95, 3.14], [14.1, 7.65, 5.72], [11.21, 4.75, 10.54], [10.93, 11.66, 1.15], [3.42, 10.03, 12.68], [12.82, 9.94, 13.55], [14.31, 10.52, 7.54], [4.72, 12.91, 14.23], [1.85, 5.57, 12.22], [1.53, 8.88, 13.27], [9.47, 7.14, 11.03], [12.34, 9.04, 5.39], [8.5, 13.12, 10.26]], "S": [[1.51, 11.67, 7.44], [0.12, 10.31, 12.55], [8.68, 11.25, 11.25], [8.61, 7.24, 9.04], [9.43, 10.98, 14.32], [1.73, 5.08, 14.13], [11.71, 9.15, 3.55], [9.79, 13.29, 8.7], [3.74, 5.47, 11.48], [1.06, 7.49, 11.72], [13.24, 11.06, 9.09], [3.15, 10.96, 10.95], [3.2, 11.4, 14.33], [13.42, 10.87, 5.67], [7.82, 13.14, 3.06], [6.19, 12.43, 13.11], [0.89, 7.7, 4.26], [12.61, 8.43, 0.17], [11.5, 9.98, 11.88], [1.54, 8.39, 0.59], [12.67, 11.89, 14.35], [9.26, 5.03, 11.42], [0.22, 8.48, 7.63], [4.97, 8.8, 12.76], [9.4, 1.41, 3.41], [6.59, 13.29, 9.82], [0.51, 4.32, 11.22], [13.34, 5.87, 6.17], [10.58, 13.8, 1.18], [10.83, 4.13, 8.55], [9.15, 14.54, 11.69], [10.88, 13.04, 4.48], [11.1, 8.48, 6.9], [11.5, 6.9, 10.45]], "Te": [[6.94, 1.79, 2.11], [5.39, 1.36, 5.02], [0.11, 5.18, 8.93], [8.25, 5.18, 4.3], [8.15, 7.74, 5.42], [1.07, 13.18, 10.95], [4.67, 13.24, 5.63], [14.51, 4.04, 2.26], [0.31, 1.77, 13.8], [6.41, 1.95, 12.42], [4.12, 0.83, 9.01], [4.81, 7.87, 8.3], [2.65, 0.82, 11.38], [4.71, 7.19, 0.71], [6.57, 9.62, 2.08], [2.18, 1.96, 7.48], [12.4, 1.09, 12.88], [2.51, 4.7, 7.73], [1.08, 0.48, 4.59], [8.7, 10.85, 3.39], [3.12, 10.27, 6.24], [12.91, 13.98, 10.68], [4.31, 3.54, 13.31], [13.97, 13.95, 2.72], [6.97, 5.7, 14.53], [3.06, 3.46, 2.98], [11.76, 2.33, 4.55], [2.27, 10.26, 3.67], [4.33, 5.99, 3.25], [5.64, 8.57, 4.46], [10.23, 10.83, 7.83], [7.15, 3.44, 8.03], [4.01, 12.53, 3.08], [6.51, 6.28, 9.78], [10.63, 6.11, 2.5], [11.76, 3.71, 1.63], [7.66, 10.75, 6.77], [11.9, 0.52, 6.71], [9.61, 1.92, 10.2], [1.06, 14.01, 0.53], [7.5, 0.95, 6.72], [5.86, 4.53, 5.87], [9.32, 7.09, 0.26], [4.24, 1.71, 1.15], [14.54, 3.11, 4.86], [5.83, 10.37, 8.9], [8.36, 2.52, 14.27], [12.29, 1.94, 9.08]]}}, "density": {"method": "The volume that VASP's r²SCAN+rVV10 gave after the learned potential's quench.", "known_error": "It was about 4% under the measured density in 32 chalcogenide glasses and films.", "g_per_cm3": 4.13}, "thermal_conductivity": {"method": "Calculated by the harmonic theory of Allen and Feldman, in r²SCAN+rVV10 without spin, by our plane-wave PAW DFT code. That relaxed the cell's atoms again at its volume, to 0.003 eV/Å, and found its force constants by perturbation theory, at 300 eV and Γ. They were interpolated to 4×4×4 wavevectors. The long-ranged forces of the Born charges are left out in this cell, where the filled and empty levels at that k-point, which may be a defect's, lie within 0.5 eV, and the levels there are smeared by 0.05 eV. A mode's diffusivity sums its couplings to the others by the heat flux, and we gave that sum's delta function a Gaussian's standard deviation of 0.43 meV, which is four spacings of the lower half of the modes. The modes have Bose–Einstein statistics, and the structure is frozen at every temperature. Anharmonicity, the long free paths of sound waves, any electrons' heat and a film's interfaces are left out.", "known_error": "It usually reads low, and it failed its check on changes. For about 35 chalcogenide glasses and films at room temperature, it gave a median of about 0.75 of the measured value, and 0.6 to 1.15 for eight in ten. Most bulk selenides read about 0.7, as did Ge₂Sb₂Te₅, the best-measured film, while one laboratory's films and two Te-rich glasses mostly read high. It followed the changes among bulk Ge–Ga–Se glasses, but among like tellurides it did worse than assuming none. Other temperatures are unchecked, and many such glasses soften or crystallise below 600 K.", "at_300_k_w_per_m_k": 0.13, "along_x_y_and_z_at_300_k_w_per_m_k": [0.138, 0.132, 0.12], "by_temperature_w_per_m_k": {"100 K": 0.12, "150 K": 0.126, "200 K": 0.128, "250 K": 0.129, "300 K": 0.13, "400 K": 0.131, "500 K": 0.131, "600 K": 0.131}}, "run_times": ["r²SCAN+rVV10 relaxation, perturbation theory and Allen–Feldman sums in our DFT code (96 atoms): 643 s on 16 vCPUs (AMD EPYC)."]}